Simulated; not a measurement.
{"material": "amorphous Ge₁₈Sb₁₇Se₆₅", "family": "infrared chalcogenide glasses", "design": {"base": "Se", "second": "Ge", "second_percent": 18, "third": "Sb", "third_percent": 17, "fourth": null, "fourth_percent": 0}, "nominal_atomic_percent": {"Ge": 18.0, "Sb": 17.0, "Se": 65.0}, "method": "A learned potential (a NEP) cooled 6 melts of about 100 atoms (starting temperature 1200 K) at 0.7 K/ps, under 0.3 GPa, and another, PET-MAD, annealed them. r²SCAN+rVV10 then relaxed each glass's atoms and volume at 0 K. The melts were cooled under a load, which was chosen to bring six trial glasses near their measured densities. So fast a quench leaves more disorder than a real glass has, and the composition may really crystallise or unmix. VASP then calculated the cells in r²SCAN+rVV10 at one k-point, without spin. A cell counts as relaxed if no force is over 0.15 eV/Å. A learned potential proposes how the ions follow a strain or a field, and directions in which it slides are pinned. That can leave one cell's modulus a fifth too high. The moduli are Voigt's averages, an upper bound. Neighbours are counted within 0.4 Å of the sum of their covalent radii but not across four-membered rings, and their means are over the atoms. The mean bond length averages each kind of bond's median. The formation energy is from the elements' crystals and molecules, whose runs had their own cutoff and k-meshes, with no correction. The electrons' responses are plain r²SCAN's. The spectrum is of independent electrons on a finer mesh, with the empty bands raised by HSE06's shift. Tauc's line is fitted where α is 100,000 to 400,000 per cm. The index is at 1550 nm, from that spectrum alone. The index leaves out the defects' absorption, below the Tauc gap or under 0.25 eV in r²SCAN. A nearly gapless cell's index can be a fifth from the others'.", "check_against_measurements": {"summary": "Against measurements on chalcogenide films and glasses, this method's mean error, and its root-mean-square error in a change, were: density 3% low and 4% (32 cases, and 1 with no value); Young's modulus 14% low and 20% (32 cases); index 7% high and 11% (18 cases); dielectric constant κ 4% high and 24% (8 cases, and 2 with no value); Tauc gap 22% low and 29% (27 cases). Over amorphous materials of all sorts, they were 1% high and 2% for 50 bond lengths, and 1% high and 13% for 53 coordination numbers. Between like materials the Tauc gap did no better than predicting no change. There were too few cases to judge dielectric constant κ. No formation energy or thermal conductivity was compared.", "properties": {"density": {"bar": "met", "least_change_taken_as_resolved": "10%"}, "Young's modulus": {"bar": "missed, with an error in a change of 20%, against a bar of 13% and 44% for predicting no change", "least_change_taken_as_resolved": "22%"}, "refractive index": {"bar": "missed, with an error in a change of 11%, against a bar of 3.5% and 22% for predicting no change", "least_change_taken_as_resolved": "13%"}, "mean bond length": {"bar": "missed, with an error in a change of 2.7% among films, against a bar of 2% and 22% for predicting no change", "least_change_taken_as_resolved": "4%"}, "mean coordination number": {"bar": "missed, with an error in a change of 13% (15% among films), against a bar of 10% and 69% for predicting no change", "least_change_taken_as_resolved": "17%"}}, "failed": {"Tauc gap, between like materials": "an error in a change of 29%, against a bar of 9% and 24% for predicting no change"}}, "remarks": ["Tauc's line is fitted to the cells' mean r²SCAN spectrum of independent electrons, raised by that much, where α is 100,000 to 400,000 cm⁻¹."], "density_g_per_cm3": {"mean": 4.614, "standard_error": 0.031, "cells": 6}, "youngs_modulus_gpa": {"mean": 16.584, "standard_error": 0.923, "cells": 6}, "refractive_index": {"mean": 2.723, "standard_error": 0.031, "cells": 4}, "static_dielectric_constant": {"mean": 13.099, "standard_error": 0.694, "cells": 4}, "tauc_gap_ev": {"mean": 1.629, "standard_error": 0.06, "cells": 4}, "mean_coordination": {"mean": 2.583, "standard_error": 0.006, "cells": 6}, "mean_bond_length_angstrom": {"mean": 2.485, "standard_error": 0.003, "cells": 6}, "formation_energy_ev_per_atom": {"mean": -0.195, "standard_error": 0.004, "cells": 6}, "reuss_lower_bound_on_youngs_modulus_gpa": 13.931, "neighbours": {"Ge": {"Se": {"number": 4.0, "median_distance_angstrom": 2.378}}, "Sb": {"Se": {"number": 3.147, "median_distance_angstrom": 2.636}}, "Se": {"Ge": {"number": 1.108, "median_distance_angstrom": 2.378}, "Sb": {"number": 0.823, "median_distance_angstrom": 2.636}, "Se": {"number": 0.108, "median_distance_angstrom": 2.364}}}, "spectrum": {"note": "Near and below the gap it includes the defect states that so fast a quench leaves.", "photon_energy_ev": [0.6, 1.1, 1.6, 2.1, 2.6, 3.1, 3.6, 4.1, 4.6], "epsilon_2": [0.007, 0.308, 0.367, 1.538, 4.291, 6.898, 8.376, 8.866, 8.57]}, "notes_on_the_results": {"remarks": ["HSE06's highest filled and lowest empty levels at Γ, which may be a defect's, lie 0.67, 1.71, 1.60, 1.89 eV apart in the cells. It puts the six levels on each side of the gap 0.50 eV further apart, on average, than r²SCAN does.", "The cells' own indices are 2.800, 2.698, 2.654, 2.737, and those cells' mean density is 4.594 g/cm³."]}, "run_times": ["melt and quench on a learned NEP in LAMMPS, and an anneal on PET-MAD-S 1.6, 6 runs (98 to 102 atoms): 834 to 883 s each on 4 vCPUs (AMD EPYC).", "r²SCAN+rVV10 relaxation in VASP, 6 runs (98 to 102 atoms): 378 to 1,311 s each on 16 vCPUs (AMD EPYC, Intel Xeon).", "r²SCAN response to a field in VASP, 4 runs (98 to 102 atoms): 921 to 1,994 s each on 16 vCPUs (AMD EPYC, Intel Xeon).", "r²SCAN+rVV10 force constants in VASP, 4 runs (98 to 102 atoms): 414 to 654 s each on 16 vCPUs (AMD EPYC, Intel Xeon).", "r²SCAN+rVV10 elastic constants in VASP, 6 runs (98 to 102 atoms): 692 to 1,683 s each on 16 vCPUs (AMD EPYC, Intel Xeon).", "HSE06 levels in VASP, 4 runs (98 to 102 atoms): 95 to 159 s each on 16 vCPUs (AMD EPYC, Intel Xeon).", "r²SCAN optical spectrum in VASP, 4 runs (98 to 102 atoms): 358 to 599 s each on 16 vCPUs (AMD EPYC, Intel Xeon)."]}